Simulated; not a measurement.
{"formula": "Sr2In2O5", "space_group": "C2/m", "property": "phonon spectrum", "method": {"name": "harmonic phonons by finite displacements in r²SCAN", "program": "The DFT code for the forces and phonopy 4.13 for the interpolation, with our own scripts for the force constants and sums", "known_error": "In our tests of r²SCAN on insulators without moments, the highest optical frequency at Γ, without any longitudinal shift, was typically 1.3% from the measured one (91 crystals) and the entropy at 298 K 1.2% (62), with nine in ten within about 6 and 4%, but one soft polar mode was 30% too low."}, "notes": ["The force constants are from frozen waves at 12 distinct wavevectors, on a superlattice that is at least 13 Å across.", "The LO–TO splitting is from Born charges and ε∞ found by perturbation theory with r²SCAN.", "The optical frequencies at Γ are without the shift of the longitudinal modes.", "The sums over the modes are given whether or not the crystal survives to each temperature, and leave out anharmonicity and thermal expansion.", "An instability between the calculated wavevectors could be missed, as could a weak one to a uniform strain.", "The Debye temperature is that of a Debye spectrum with the same mean frequency, and can lie far from the usual one, which rests on the sound waves.", "The dispersion's lines are in the reciprocal axes of the conventional cell, and run from Γ up to the wave that doubles the primitive cell. A point with * is interpolated, which is least sure for the lowest branches, and can make a real mode imaginary. At ζ = 0 the longitudinal modes have their shift for that direction.", "Wavevectors q are in the reciprocal axes of the conventional cell.", "The remaining notes are on the crystal's structure and ground state.", "The gap of an oxide of Zn, Cd, In or tetravalent Sn in r²SCAN is often half the real one."], "caution": "The crystal's structure or ground state is in some doubt; see the notes after the results.", "values": {"has_imaginary_modes": false, "highest_frequency_cm-1": 606, "optical_frequencies_at_gamma_cm-1": [104, 105, 132, 146, 154, 157, 192, 192, 208, 231, 247, 261, 278, 287, 303, 312, 347, 361, 405, 412, 502, 519, 535, 577], "highest_longitudinal_frequency_at_gamma_cm-1": 606, "frequencies_at_zone_boundary_cm-1": {"q = (0, 0, 1/2)": [57, 80, 83, 95, 120, 135, 140, 152, 155, 171, 188, 197, 209, 247, 257, 277, 289, 313, 336, 357, 383, 419, 495, 502, 532, 561, 577], "q = (1/2, 1/2, 1/2)": [72, 103, 115, 118, 126, 130, 161, 166, 178, 205, 213, 226, 230, 250, 264, 276, 285, 287, 313, 313, 391, 412, 448, 462, 505, 586, 595], "q = (1, 0, 1/2)": [78, 79, 88, 92, 135, 137, 146, 148, 153, 160, 178, 213, 245, 261, 278, 287, 299, 304, 317, 344, 406, 418, 500, 504, 534, 539, 577], "q = (1, 0, 0)": [82, 89, 98, 99, 126, 127, 134, 154, 168, 168, 175, 199, 246, 263, 278, 296, 304, 316, 317, 347, 396, 450, 467, 499, 513, 541, 577], "q = (1/2, 1/2, 0)": [89, 97, 105, 117, 132, 138, 157, 185, 189, 206, 206, 222, 233, 236, 266, 271, 295, 308, 318, 342, 359, 410, 443, 473, 489, 592, 594]}, "dispersion_cm-1": {"(ζ, 0, 0)": {"ζ = 0": [0, 0, 0, 104, 105, 132, 146, 154, 157, 192, 206, 219, 231, 247, 278, 287, 302, 312, 341, 361, 403, 412, 498, 502, 519, 538, 577], "ζ = 1/2*": [52, 62, 88, 99, 106, 122, 142, 153, 168, 169, 197, 217, 234, 245, 281, 288, 303, 315, 342, 349, 399, 429, 487, 499, 515, 542, 578], "ζ = 1": [82, 89, 98, 99, 126, 127, 134, 154, 168, 168, 175, 199, 246, 263, 278, 296, 304, 316, 317, 347, 396, 450, 467, 499, 513, 541, 577]}, "(0, ζ, 0)": {"ζ = 0": [0, 0, 0, 104, 105, 132, 149, 154, 157, 192, 192, 208, 231, 247, 261, 287, 290, 303, 347, 361, 399, 405, 412, 519, 535, 577, 606], "ζ = 1/2*": [89, 93, 104, 120, 139, 142, 162, 173, 182, 205, 216, 227, 228, 232, 264, 274, 278, 305, 344, 355, 361, 391, 442, 473, 490, 592, 595], "ζ = 1": [82, 89, 98, 99, 126, 127, 134, 154, 168, 168, 175, 199, 246, 263, 278, 296, 304, 316, 317, 347, 396, 450, 467, 499, 513, 541, 577]}, "(0, 0, ζ)": {"ζ = 0": [0, 0, 0, 104, 105, 132, 146, 154, 157, 192, 192, 209, 231, 247, 278, 287, 291, 312, 340, 361, 389, 412, 494, 502, 519, 562, 577], "ζ = 1/4*": [36, 46, 81, 94, 118, 119, 146, 150, 156, 181, 195, 207, 218, 247, 275, 277, 287, 313, 333, 363, 387, 414, 494, 502, 526, 561, 577], "ζ = 1/2": [57, 80, 83, 95, 120, 135, 140, 152, 155, 171, 188, 197, 209, 247, 257, 277, 289, 313, 336, 357, 383, 419, 495, 502, 532, 561, 577]}}, "density_of_states": {"bin_width_cm-1": 40, "percent_of_modes": [0, 4, 12, 11, 10, 11, 10, 9, 7, 3, 4, 4, 6, 2, 7, 0]}, "mean_frequency_cm-1": 274, "mean_frequency_by_element_cm-1": {"Sr": 151, "In": 167, "O": 367}, "debye_temperature_of_the_mean_frequency_K": 527, "widest_gap_cm-1": 0, "zero_point_energy_meV_per_atom": 51.0, "vibrational_free_energy_meV_per_atom": {"50 K": 51, "100 K": 49, "200 K": 37, "298 K": 16, "600 K": -87, "1000 K": -280}, "vibrational_entropy_J_per_K_mol_atoms": {"50 K": 1.7, "100 K": 6.5, "200 K": 16.3, "298 K": 24.2, "600 K": 40.0, "1000 K": 52.4}, "isochoric_heat_capacity_J_per_K_mol_atoms": {"50 K": 3.9, "100 K": 10.4, "200 K": 17.9, "298 K": 21.1, "600 K": 23.8, "1000 K": 24.5}, "isochoric_specific_heat_at_298_K_J_per_g_K": 0.391, "mean_on_site_force_constant_N_per_m": {"Sr": 137, "In": 240, "O": 142}, "rms_displacement_along_one_axis_at_298_K_Å": {"Sr": 0.079, "In": 0.069, "O": 0.086}, "rms_displacement_along_one_axis_at_0_K_Å": {"Sr": 0.039, "In": 0.033, "O": 0.058}, "rms_displacement_by_axis_at_298_K_Å": {"Sr": {"a": 0.079, "b": 0.079, "c": 0.087}, "In": {"a": 0.07, "b": 0.064, "c": 0.071}, "O": {"a": 0.089, "b": 0.085, "c": 0.087}}}, "structure": {"cell": {"a": 11.621, "b": 4.124, "c": 6.694, "beta": 123.84}, "sites": [["Sr", "4i", 0.3756, 0, 0.7252], ["In", "4i", 0.1117, 0, 0.8079], ["O", "2a", 0, 0, 0], ["O", "4i", 0.122, 0, 0.4998], ["O", "4i", 0.3497, 0, 0.0836]], "relaxed_in": "r²SCAN", "starting_structure": "a calculated one from the Alexandria database"}, "ground_state": {"method": "r²SCAN", "program": "dft", "energy_above_hull_meV_per_atom": 87, "magnetic_order": "none"}, "notes_on_the_results": {"notes": ["The zone's boundary is listed only where a wave doubles the cell. The softest mode there has 49% of its kinetic energy on In, 34% on Sr and 17% on O, and moves the atoms mostly along a. O moves furthest.", "The spectrum has no gap wider than 6 cm⁻¹.", "The remaining notes are on the crystal's structure and ground state.", "Another structure of this formula, a measured one (COD 2002271) in space group Ima2, lies 41 meV per atom below the crystal."]}, "run_times": {"this_property": ["r²SCAN single point, 23 runs (9 atoms, 192 k-points): 12 to 34 s each on 4 vCPUs (AMD EPYC), summing to 9.7 min.", "r²SCAN single point, 126 runs: from 6 s (18 atoms, 96 k-points) to 87 s (54 atoms, 32 k-points) on 16 vCPUs, summing to 63 min.", "r²SCAN DFPT permittivity and Born charges with their ground state (9 atoms, 120 k-points, further k-points of its own for the field's response): 19 s on 16 vCPUs (AMD EPYC).", "phonopy, phonon spectrum and thermal properties from given force constants (9 atoms): 4 s on 4 vCPUs (AMD EPYC).", "phonopy, phonon density of states from given force constants (9 atoms): 3 s on 4 vCPUs (AMD EPYC).", "phonopy, phonon dispersion from given force constants (9 atoms): 1 s on 4 vCPUs (AMD EPYC).", "Together these used 18 vCPU-hours."]}}